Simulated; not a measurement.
{"formula": "CsOH·2H2O", "space_group": "Pca2_1", "property": "surface energy and band edges", "of": {"face": "(0 1 0)", "termination": "O, with H at 0.13 Å beneath it as cut"}, "method": {"name": "r²SCAN on a slab, with HSE06 for the band edges that are marked so", "program": "dft", "known_error": "In our tests on ten faces, ionisation energies were on average 0.4 eV off in HSE06 and 0.8 in r²SCAN, and up to 1.1 and 1.7 too low (MgO), and seven faces' affinities 0.3 and 0.4 eV off on average, and up to 0.9 and 1.2; the surface energy is untested."}, "notes": ["The band edges are the crystal's own, and leave out the face's states in the gap.", "The cut breaks 10.1 Cs–O (3.18 to 3.33 Å) bonds per nm², besides 10.1 Cs–O (3.49 to 3.60 Å) contacts and 3.4 H···O (1.67 Å) hydrogen bonds, for the two new faces together.", "The slab is bare and stoichiometric. A learned potential (PET-OMat) chose its cut and starting positions, from which r²SCAN relaxed it, with its middle held. A reconstruction may have been missed.", "The remaining notes are on the crystal's structure and ground state.", "The gap in r²SCAN is typically 20 to 30% too narrow, by our tests."], "caution": "Some of these results are doubtful; see the notes after them.", "values": {"surface_energy_J_per_m2": 0.28, "ionisation_energy_eV": 5.97, "electron_affinity_eV": 0.61, "ionisation_energy_hse06_eV": 6.79, "electron_affinity_hse06_eV": 0.36, "gap_at_face_eV": 4.75, "filled_surface_states_above_valence_top_eV": 0.43, "empty_surface_states_below_conduction_bottom_eV": 0.18, "tensile_surface_stress_averaged_over_directions_N_per_m": 0.1, "outer_atoms_move_out_from_slab_middle_A": {"O": -0.28}}, "structure": {"cell": {"a": 13.205, "b": 6.745, "c": 9.038}, "sites": [["Cs", "4a", 0.0797, 0.0623, 0], ["Cs", "4a", 0.154, 0.4028, 0.3882], ["O", "4a", 0.0093, 0.3114, 0.6728], ["O", "4a", 0.0597, 0.6843, 0.7395], ["O", "4a", 0.1255, 0.5251, 0.0047], ["O", "4a", 0.1448, 0.8955, 0.3614], ["O", "4a", 0.197, 0.1921, 0.6934], ["O", "4a", 0.2287, 0.8069, 0.6252], ["H", "4a", 0.0341, 0.7507, 0.2454], ["H", "4a", 0.0439, 0.5447, 0.7108], ["H", "4a", 0.0719, 0.5864, 0.0708], ["H", "4a", 0.108, 0.5795, 0.9071], ["H", "4a", 0.1267, 0.7213, 0.692], ["H", "4a", 0.1232, 0.2265, 0.686], ["H", "4a", 0.1777, 0.8663, 0.4588], ["H", "4a", 0.1962, 0.8669, 0.2844], ["H", "4a", 0.2051, 0.0529, 0.6644], ["H", "4a", 0.2246, 0.707, 0.0889]], "relaxed_in": "r²SCAN", "starting_structure": "a measured one from the Crystallography Open Database", "slab": {"atoms": 216, "thickness_A": 20.2, "surface_cell": {"a": 9.04, "b": 13.2, "gamma": 90.0}}}, "ground_state": {"method": "r²SCAN", "program": "dft", "energy_above_hull_meV_per_atom": 0, "magnetic_order": "none"}, "notes_on_the_results": {"notes": ["The lowest of the face's empty states lies only 0.79 eV under the vacuum level, and so may reach well outside the face.", "Another cut of this face, which the learned potential puts about as low or lower, wasn't calculated to the end or failed a check."]}, "run_times": {"this_property": ["The learned potential PET-OMat, first guess at the structure, which DFT may not use (72 atoms): 16 s on 4 vCPUs (AMD EPYC).", "The learned potential PET-OMat, screening and relaxations of candidate slabs, 7 runs: from 7 s (at most 128 atoms) to 19 min (at most 200 atoms, 6 faces) on 16 vCPUs, summing to 59 min.", "r²SCAN single point, 18 runs: from 10 s (72 atoms, 18 k-points) to 3.6 min (216 atoms, 6 k-points, cell with vacuum) on 16 vCPUs, summing to 21 min.", "r²SCAN relaxation in a fixed cell, 9 runs (cell with vacuum): from 1.7 min (144 atoms, 4 k-points, 16 steps) to 5.1 min (216 atoms, 4 k-points, 10 steps) on 16 vCPUs, summing to 25 min.", "r²SCAN single point with band energies, 5 runs: from 21 s (72 atoms, 12 k-points, bands at 1 k-point) to 5.5 min (216 atoms, 6 k-points, bands at 12 k-points, cell with vacuum) on 16 vCPUs (Intel Xeon), summing to 18 min.", "r²SCAN single point with band energies (72 atoms, 8 k-points, bands at 1 k-point): 37 s on 4 vCPUs (Intel Xeon).", "HSE06 single point (72 atoms, 8 k-points): 52 s on 32 vCPUs (Intel Xeon).", "HSE06 single point, 4 runs (cell with vacuum): from 60 s (72 atoms, 4 k-points) to 3.8 min (144 atoms, 2 k-points) on 16 vCPUs (Intel Xeon), summing to 9.4 min.", "Together these used 36 vCPU-hours.", "These runs were for 6 cuts of its faces together."]}}